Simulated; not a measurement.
{"formula": "Cu2MgSnTe4", "space_group": "Pmn2_1", "property": "relaxed structure and formation energy", "method": {"name": "r²SCAN+rVV10", "program": "dft"}, "notes": ["A learned potential took the relaxation's first steps, and DFT finished it. No distortion of lower symmetry was looked for, except any that an order of spins or orbitals brings, so the crystal may be unstable against one.", "The values with spin–orbit coupling rest on a further run, with no atom moved. All the others leave it out.", "The hull is built from a list of measured and predicted phases of these elements, in the same method. Most of those were relaxed by a learned potential and then loosely by DFT, which in a few left the potential's cell as it was.", "In our tests the cohesive energies of 22 transition metals missed by 0.4 eV per atom on average, and a compound carries its elements' errors in proportion.", "A label such as Te1 counts that element's sites, in the structure's order.", "The formation energy is relative to fcc Cu, hcp Mg, grey Sn and trigonal Te.", "Our list of phases has no other structure of this formula, so none was compared.", "r²SCAN+rVV10 puts Cu's and Ag's filled d levels too high, so such a compound's gap is typically 0.6 to 1.1 eV too narrow, and can close.", "With spin–orbit coupling a gap in r²SCAN+rVV10 is usually too narrow, so it needn't be nearer the real one than the gap without."], "caution": "Some of these results are doubtful; see the notes after them.", "values": {"formation_energy_eV_per_atom": -0.349, "energy_above_hull_meV_per_atom": 35, "cohesive_energy_eV_per_atom": 3.29, "band_gap_eV": 0.46, "gap_is_direct": false, "least_direct_gap_eV": 0.49, "density_g_per_cm3": 5.49, "volume_Å3_per_atom": 29.52, "magnetic_order": "none", "formation_energy_with_spin_orbit_eV_per_atom": -0.341, "band_gap_with_spin_orbit_eV": 0.32, "least_direct_gap_with_spin_orbit_eV": 0.34, "dimensions_of_bonding": 3, "is_polar": true, "nearest_neighbours_Å": {"Cu–Te": 2.56, "Mg–Te": 2.78, "Sn–Te": 2.79}, "neighbours": {"Cu": "4 Te (1 at 2.56, 2 at 2.57 and 1 at 2.58 Å) [CuTe₄ tetrahedron, angles 104 to 116°]", "Mg": "4 Te (1 at 2.78 and 3 at 2.80 Å) [MgTe₄ tetrahedron, angles 102 to 113°]", "Sn": "4 Te (3 at 2.79 and 1 at 2.80 Å) [SnTe₄ tetrahedron, angles 103 to 112°]", "Te1": "2 Cu at 2.56 Å, 1 Mg at 2.78 Å and 1 Sn at 2.80 Å", "Te2": "2 Cu at 2.57 Å, 1 Sn at 2.79 Å and 1 Mg at 2.80 Å", "Te3": "2 Cu at 2.57 and 2.58 Å, 1 Sn at 2.79 Å and 1 Mg at 2.80 Å"}, "lowest_mixture_of_other_formulas": [{"formula": "Cu5Sn2Te7", "space_group": "C2", "share_of_atoms": 0.7, "formation_energy_eV_per_atom": -0.16, "structure_is_from": "the Materials Project"}, {"formula": "MgTe", "space_group": "P6_3mc", "share_of_atoms": 0.25, "formation_energy_eV_per_atom": -1.029, "structure_is_from": "the Materials Project"}, {"formula": "SnTe", "space_group": "Fm-3m", "share_of_atoms": 0.05, "formation_energy_eV_per_atom": -0.283, "structure_is_from": "the Materials Project"}], "energy_above_that_mixture_meV_per_atom": 35}, "structure": {"cell": {"a": 8.724, "b": 7.537, "c": 7.184}, "sites": [["Cu", "4b", 0.2505, 0.1677, 0], ["Mg", "2a", 0, 0.662, 0.0028], ["Sn", "2a", 0, 0.3326, 0.502], ["Te", "2a", 0, 0.3082, 0.1133], ["Te", "2a", 0, 0.6863, 0.6146], ["Te", "4b", 0.2495, 0.8534, 0.1428]], "relaxed_in": "r²SCAN+rVV10", "before_relaxation": {"source": "a calculated one from the Open Quantum Materials Database", "space_group": "Pmn2_1", "cell": {"a": 8.829, "b": 7.604, "c": 7.23}, "sites": [["Cu", "4b", 0.2496, 0.1736, 0], ["Mg", "2a", 0, 0.6689, 0.0016], ["Sn", "2a", 0, 0.3299, 0.5], ["Te", "2a", 0, 0.3147, 0.1094], ["Te", "2a", 0, 0.6842, 0.6129], ["Te", "4b", 0.2498, 0.8568, 0.1415]]}}, "notes_on_the_results": {"notes": ["With a gap as narrow as this crystal's, r²SCAN+rVV10 can put the wrong valley lowest, as it does in Ge.", "Through its 4 Te, Cu shares corners with 4 Cu (Cu–Te–Cu 115 to 117°), 4 Mg and 4 Sn. Through its 4 Te, Mg shares corners with 8 Cu and 4 Sn. Through its 4 Te, Sn shares corners with 8 Cu and 4 Mg.", "No moments survive from a start with parallel spins.", "The band gap is indirect, from Γ to a point near k = (0, 0, 0.34). At their nearest, the two edges' k-points lie 0.30 Å⁻¹ apart. The least direct gap lies at Γ. Here k is in the reciprocal axes of the conventional cell.", "Spin–orbit coupling changes the gap by at most a third, and on average narrows the direct gaps by under a third of the least one, so the bands are taken not to be inverted by it."], "on_the_method": {"known_error": "On compounds with a large volume per atom in our tests, it missed measured formation enthalpies by 0.06 eV per atom and volumes by 1.7% on average. Its competing phases and elements may have used any of our builds. Put on one zero, their energies agreed within 0.13 meV per atom in nine of ten, but about one magnetic run in fifty ended in another state."}}, "run_times": {"relaxation_and_ground_state": ["The learned potential PET-MAD, first guess at the structure, which DFT may not use (16 atoms): 13 s on 4 vCPUs (AMD EPYC).", "r²SCAN+rVV10 single point, 2 runs (16 atoms): 18 s (36 k-points) and 39 s (24 k-points, spin-polarised) on 4 vCPUs (AMD EPYC).", "r²SCAN+rVV10 single point, 2 runs (16 atoms): 11 s (96 k-points) and 16 s (128 k-points) on 16 vCPUs (AMD EPYC).", "r²SCAN+rVV10 relaxation (16 atoms, 48 k-points, 5 steps): 18 s on 16 vCPUs (AMD EPYC).", "r²SCAN+rVV10 single point with band energies, 2 runs (16 atoms, 48 k-points): 15 s (bands at 22 k-points) and 29 s (bands at 74 k-points) on 16 vCPUs (AMD EPYC).", "r²SCAN+rVV10+SOC single point with band energies, 2 runs (16 atoms, 36 k-points): 35 s (bands at 13 k-points) and 39 s (with a search for the band edges over many further k-points) on 16 vCPUs (AMD EPYC).", "Together these used 48 vCPU-minutes."]}}